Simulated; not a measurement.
{"property": "segregation of a dopant, solute or vacancy to a planar fault", "host": "Ag", "host_structure": "fcc", "fault": "intrinsic stacking fault on (1 1 1)", "guest": "Se on a site of Ag", "series": ["Guests on sites of Ag at the intrinsic stacking fault on (1 1 1) in fcc Ag"], "definition": "A segregation energy is that of the cell with the guest at a site, less that with it at the reference, 13.1 Å from the fault's middle. A negative one means that the fault binds the guest.", "method": "r²SCAN in VASP 6.6.1, with plane waves and PAW, in a fixed periodic cell of 132 sites, in which the faults lie 26 Å apart and the guest 10.1 Å from its images. The learned potential PET-MAD, which knows no charge, relaxed 15 starts, with the guest or its neighbours pushed off each site. r²SCAN relaxed every atom, from each ideal site, with no shake to break a start's symmetry. It took the PAW files Ag and Se, and our own optimiser moved the atoms. Any Bader charges are critic2's, on VASP's grid, and any moments are within the PAW spheres. The plane waves had a cutoff of 350 eV, with Gaussian smearing of 0.2 eV, and energies are taken to zero width. It was relaxed on 4×4×1 k-points, and its energy is on 6×6×2. Each final structure was run with and without spin, on the coarser mesh, and the lower state kept. PBEsol and RPBE repeated the main sites as single points on r²SCAN's structures, at 350 and 350 eV. The structures were scaled by 0.987 for PBEsol and 1.026 for RPBE, which brings the pure host to that functional's own volume. There is no spin–orbit coupling, and no vibration or temperature. Neighbours are listed out to 3.54 Å, or to 1.22 times the nearest one's distance if that is more. The clean fault's and the perfect crystal's values are from smaller cells, with their own meshes and cutoffs.", "known_errors": "No segregation energy has been checked directly. The changes that they imply in an intrinsic fault's energy missed their check against four measured alloys of Cu and Ag, with 5 to 10% of solute: all fell, as measured, but the median error was 75% (8 mJ/m²), and the three of Cu fell too far. Wider or longer cells, or denser k-meshes, moved the energies of ten substitutional solutes in nonmagnetic elemental metals by 0.005 eV (5%) on average, and at most by 0.02. Larger cells weren't tried in compounds. A search with three times the starts and no symmetry changed one of 13 cases drawn at random, none of them an interstitial, by over 0.01 eV. That was Ni in TiN, by 0.06, which can leave its site in several directions. A metal's expansion is an estimate, corrected by the finer mesh's stress and a guessed stiffness, and can differ by 0.05 Å from its relaxed structure's. Any checks and tests that are quoted were made in another program, our DFT code, on like cells. On six nonmagnetic solutes in metals, the two programs' segregation energies differed on average by 0.005 eV (6%) in r²SCAN, and 0.006 (9%) in PBEsol and RPBE.", "segregation_energy_on_the_site_nearest_the_fault's_middle_eV": {"r2SCAN": -0.06, "PBEsol": -0.088, "RPBE": -0.035}, "agreement": "The methods agree on the sign. They span 0.053, or 87% of their mean size.", "sites": [{"height_ang": -1.19, "segregation_energy_eV": {"r2SCAN": -0.06, "PBEsol": -0.088, "RPBE": -0.035}, "r2SCAN": {"without_the_guest": {"stacking": "hexagonal", "neighbours_ang": "9 Ag at 2.905, 3 Ag at 2.912"}, "neighbours_ang": "6 Ag at 2.940, 3 Ag at 2.945, 3 Ag at 2.951", "move_off_the_site_ang": 0.01, "bader_charge_e": -0.5, "segregation_on_the_coarser_mesh_eV": -0.036}}, {"height_ang": -3.57, "segregation_energy_eV": {"r2SCAN": -0.031, "PBEsol": -0.045, "RPBE": -0.017}, "r2SCAN": {"without_the_guest": {"stacking": "cubic", "neighbours_ang": "12 Ag at 2.905"}, "neighbours_ang": "6 Ag at 2.938, 3 Ag at 2.945, 3 Ag at 2.950", "move_off_the_site_ang": 0.01, "bader_charge_e": -0.5, "segregation_on_the_coarser_mesh_eV": -0.018}}, {"height_ang": -5.94, "segregation_energy_eV": {"r2SCAN": -0.008}, "r2SCAN": {"without_the_guest": {"stacking": "cubic", "neighbours_ang": "12 Ag at 2.904"}, "neighbours_ang": "6 Ag at 2.938, 6 Ag at 2.946", "move_off_the_site_ang": 0.0, "bader_charge_e": -0.5, "segregation_on_the_coarser_mesh_eV": -0.008}}, {"height_ang": -10.68, "segregation_energy_eV": {"r2SCAN": -0.002}, "r2SCAN": {"without_the_guest": {"stacking": "cubic", "neighbours_ang": "12 Ag at 2.904"}, "neighbours_ang": "6 Ag at 2.938, 6 Ag at 2.947", "move_off_the_site_ang": 0.0, "bader_charge_e": -0.5, "segregation_on_the_coarser_mesh_eV": 0.0}}, {"height_ang": -13.05, "role": "the reference", "stands_at_eV": 0.0, "r2SCAN": {"without_the_guest": {"stacking": "cubic", "neighbours_ang": "12 Ag at 2.904"}, "neighbours_ang": "6 Ag at 2.938, 6 Ag at 2.947", "move_off_the_site_ang": 0.0, "bader_charge_e": -0.5}}], "change_in_the_fault's_energy_for_each_percent_of_those_sites_mJ_per_m2": {"about": "It's an estimate for dilute guests spread at random, with no segregation. One part sums the energies on the 6 atomic planes of Ag nearest the fault, and is uncertain by about 0.7, from the reference alone. The other is from the clean fault's energies in our DFT code under biaxial strains of ±2%, as each per cent changes the lattice by +0.106%, taken as alike along all axes.", "r2SCAN": -4.1, "its_parts": {"from_the_sites": -4.3, "from_the_lattice": 0.3}}, "relaxation_volume_at_the_reference_from_the_cell's_pressure_r2SCAN_ang3": 5.5, "clean_fault_r2SCAN": {"energy_mJ_per_m2": 19.3, "expansion_along_the_normal_ang": 0.02, "volume_for_each_site_ang3": 17.33}, "perfect_crystal_r2SCAN": {"space_group": "Fm-3m (225)", "unstrained_cell_to_which_the_indices_refer": {"a_ang": 4.106, "b_ang": 4.106, "c_ang": 4.106, "alpha": 90.0, "beta": 90.0, "gamma": 90.0}, "bulk_modulus_at_fixed_shape_and_sites_GPa": 103}, "structures_r2SCAN": {"about": "The atoms are those nearest the guest, in Å from it, with z along the fault's normal.", "cell_ang": [[8.711, -5.029, 0.0], [0.0, 10.058, 0.0], [0.0, 0.0, 26.105]], "at_a_height_of_-1.19_ang": ["Se 0.000 0.000 0.000", "Ag 1.474 2.544 -0.006", "Ag 2.940 0.004 -0.006", "Ag -1.467 -2.549 -0.006", "Ag 1.467 -2.549 -0.006", "Ag -2.940 0.004 -0.006", "Ag -1.474 2.544 -0.006", "Ag 1.469 0.848 2.407", "Ag 0.000 -1.696 2.407", "Ag -1.469 0.848 2.407", "Ag 1.468 0.848 -2.415", "Ag 0.000 -1.696 -2.415", "Ag -1.468 0.848 -2.415", "Ag -2.911 -1.681 2.385", "Ag 2.911 -1.681 2.385", "Ag 0.000 3.362 2.385", "Ag -2.911 -1.681 -2.393", "Ag 2.911 -1.681 -2.393", "Ag 0.000 3.362 -2.393", "Ag 0.000 0.000 4.756", "Ag -4.352 -2.512 -0.007", "Ag 0.000 5.025 -0.007", "Ag 4.352 -2.512 -0.007", "Ag 1.453 -4.191 2.382", "Ag -2.903 3.354 2.382", "Ag 2.901 3.353 -2.392", "Ag 4.354 0.836 -2.392", "Ag -1.454 -4.189 -2.392", "Ag 1.454 -4.189 -2.392", "Ag -4.354 0.836 -2.392"], "at_the_reference": ["Se 0.000 0.000 0.000", "Ag 1.469 2.544 0.000", "Ag 2.938 0.000 0.000", "Ag -1.469 -2.544 0.000", "Ag 1.469 -2.544 0.000", "Ag -2.938 0.000 0.000", "Ag -1.469 2.544 0.000", "Ag 1.470 0.848 -2.409", "Ag -1.470 -0.848 2.409", "Ag 1.470 -0.848 2.409", "Ag 0.000 -1.697 -2.409", "Ag 0.000 1.697 2.409", "Ag -1.470 0.848 -2.409", "Ag 2.914 1.682 2.387", "Ag -2.914 -1.682 -2.387", "Ag 0.000 -3.365 2.387", "Ag 2.914 -1.682 -2.387", "Ag -2.914 1.682 2.387", "Ag 0.000 3.365 -2.387", "Ag 0.000 5.029 0.000", "Ag -4.355 2.515 0.000", "Ag -2.899 3.353 -2.380", "Ag -4.354 -0.834 2.380", "Ag 2.899 3.353 -2.380", "Ag -2.899 -3.353 2.380", "Ag 4.354 0.834 -2.380", "Ag -1.454 -4.187 -2.380", "Ag 2.899 -3.353 2.380", "Ag 1.454 -4.187 -2.380", "Ag 4.354 -0.834 2.380"]}, "run_times": ["r²SCAN relaxation of the perfect crystal, in VASP (1 atoms): 360 s on 16 vCPUs (AMD EPYC).", "r²SCAN relaxation of a fault, with single points of it and of the perfect crystal, in VASP (11 atoms): 1,872 s on 32 vCPUs (AMD EPYC).", "a search of a guest's sites and forms on the learned potential PET-MAD (132 atoms): 46 s on 16 vCPUs (AMD EPYC).", "r²SCAN runs of the wide cell without a guest, in VASP, 2 runs (132 atoms): 4,199 to 11,358 s each on 32 vCPUs (AMD EPYC, Intel Xeon).", "r²SCAN relaxation and single point of a guest at one site, in VASP, 5 runs (132 atoms): 3,263 to 5,425 s each on 32 vCPUs (AMD EPYC, Intel Xeon).", "PBEsol search for the perfect crystal's volume, in VASP (1 atoms): 79 s on 16 vCPUs (AMD EPYC).", "PBEsol single points on r²SCAN's structures, in VASP, 3 runs (132 atoms): 2,669 to 2,818 s each on 32 vCPUs (AMD EPYC).", "RPBE search for the perfect crystal's volume, in VASP (1 atoms): 108 s on 16 vCPUs (AMD EPYC).", "RPBE single points on r²SCAN's structures, in VASP, 3 runs (132 atoms): 2,807 to 3,847 s each on 32 vCPUs (AMD EPYC, Intel Xeon)."]}